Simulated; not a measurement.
{"title": "A matched pair for the selective deposition of ZrO₂: Zr(NMe₂)₄, with aniline as the inhibitor, on Cu(111) and on ZrO₂", "precursor": "Zr(NMe₂)₄ [tetrakis(dimethylamido)zirconium]", "inhibitor": "aniline", "co-reactant": "H₂O [water]", "series": ["Selective deposition: Zr(NMe₂)₄ [tetrakis(dimethylamido)zirconium], after each inhibitor, on two surfaces. The first is bare Cu(111), and the second is hydroxylated monoclinic ZrO₂(-111), with 4.5 bridging OH per nm²"], "method": "Plane-wave PAW DFT, on periodic slabs. Learned potentials quenched any glass and proposed the poses and paths, and r²SCAN+rVV10 refined the lowest, so it gives the structures, bond lengths and charges. The other functionals' energies are single points on those structures, with hybrids only where the slab has a gap. A lower pose or path may exist, and only a few sorts of first reaction were searched. On a layer those were up to three sorts at what is left of the surface, and one attack on the inhibitor.", "known_errors": "Such calculations failed our test of whether they predict a measured selectivity. A kinetic rule, which we fixed beforehand, turned their energies into a call of growth on one surface, on the other, or with no selectivity. It was right for 22 of 50 published cases (44%), where always saying “no selectivity” is right for 25. Of the 25 selective cases it got 6 and had 3 backwards, and it called 9 of the other 25 selective. Where all the functionals agreed it was right for 19 of 38. On 24 further cases it got 11, as does that same guess. This tests the slabs, the energies and that rule together, and says nothing of any one energy's accuracy. The simpler comparisons of rates that are given here weren't tested themselves, and neither they nor the methods' agreement should be read as a forecast of whether or where a film grows. Each surface is one small, ideal patch, which is taken to stay as it is. A rate is that of the most reactive site that was found, however scarce, so a face with few such sites can seem as reactive as one with many. Steps, grain boundaries, dirt, later reactions, the precursor's decomposition in the gas and the growth of nuclei are left out, so a ratio of first steps' rates isn't a film's selectivity. This method's transition states missed our check against measurements: r²SCAN+rVV10 put 18 of 19, mostly of small molecules on silicon and metals, lower against the gas than experiments do, and was off by 0.38 eV on average (76% of their mean size, or 3.7 decades in a rate at 250 °C), and rev-vdW-DF2 by 0.30 eV (59%). A second check judged r²SCAN+rVV10's mean errors by pass marks that we fixed beforehand. Its measurements are mostly of small molecules, and its desorptions mostly of weakly bound ones, near 200 K. The 55 free-energy barriers to desorption from metals were 22% off, mostly too high, which passes, but is no better than guessing one value for all (rev-vdW-DF2 was 30% off, mostly too low, and misses). Without Au and Ag r²SCAN+rVV10's error is 32%, which would miss. The 31 on bare oxides and graphite were 18% off, which passes (rev-vdW-DF2 was 29% off, and misses). The 20 prefactors of desorption were 1.5 decades off, mostly too high, which only just passes, but is no better than guessing one value for all. The 16 free-energy barriers to a first reaction on metals were 26% off, mostly too low, which misses (rev-vdW-DF2 was 26% off, mostly too low, and misses). The 14 free-energy barriers to a layer's decomposition on metals were 51% off, mostly too high, which misses, and is no better than guessing one value for all (rev-vdW-DF2 was 50% off, and misses). The worst was four times too high, in a perfect layer that left its fragments no free site, and 3 more layers gave no value. The 10 chances that a precursor reacts at a collision were 4.2 decades off, too high in 8, which misses, and is no better than guessing one value for all (rev-vdW-DF2 was 4.0 decades off, too high in 8, and misses). About half of those references are our estimates from the dose that saturates a face, whereas the calculation is for its best site. The 12 chances that H₂ or CH₄ reacts at a collision with a metal were 1.6 decades off, too high in 12, which passes (rev-vdW-DF2 was 1.0 decades off, too high in 10, and passes). The 43 full layers' densities were 27% off, which misses. On metals the outcome was right for 42 of 43 molecules that react on heating, and 18 of 27 that leave whole, which misses. Another 5 of its slowest cases hadn't ended. No rate was checked for a precursor of Mo, Ru or Hf, on a native oxide, or for any precursor on a layer.", "definitions": "Energies are electronic ones, in eV, with no zero-point term. A binding energy, a top and a reaction energy count from the surface and the molecule apart, and are negative where they lie lower. A reaction's top is its highest saddle, or what stands in for one, and its products may lie higher still. Its barrier is that top above the whole molecule's bound state, as it's given. No barrier was searched between that state and the gas or a path's start, so the desorption barrier is taken as the binding's size. A reaction's values are those of the site where its path was followed, and its product may lie lower at another. A table of the fastest reaction's rates takes each method's own fastest at each temperature. But on a layer each reaction's way in from the gas was followed too, and gives the top where it's the harder step. A layer's loss counts from the intact layer, with any co-reactant apart. It's that of one of the better-held molecules, so a weaker one may go sooner, and the last ones later. A method that has no value for it is given r²SCAN+rVV10's in the fates. Those and the uptakes are a freshly dosed layer's, before any co-reactant. A star marks what is bound to the surface, and ·H a molecule or ligand that has taken up a hydrogen.", "rates": {"about": "Rates are by transition-state theory, from each named method's energies on r²SCAN+rVV10's structures, with a value for each temperature. The spread is the range of the methods' logarithms. rev-vdW-DF2 and optB88-vdW are close kin, so their agreement shows little. Gases are ideal, with their translation, rigid rotation, symmetry number and spin. Calculated vibrations are r²SCAN+rVV10's harmonic ones, of the whole molecule and of the surface's light atoms that it engages. A small imaginary one counts as real, and any under 50 cm⁻¹ is raised to that. Estimated vibrations come from a rule of ours, which turns a gas's rigid motions into soft vibrations and is fitted to calculated ones, so their prefactors are only typical ones. On 919 calculated states, most of them outside that fit, it misses the free energy's thermal part by 12% on average (about 13-fold in a rate at 280 °C), and by far more with bulky ligands, so it's shifted to match a like calculated state where there is one. For a bulky precursor that is bonded or reacting on an insulator's layer, that shift instead comes from fits of ours to how tightly its structure is held, made on about 4,000 calculated states. With each face left out in turn, they miss those states' thermal part by 5% on average (about threefold in a rate at 250 °C). They're less sure in the most crowded states, and at a top that is no saddle. On a conductor's layer the same fits are used, and are less sure, since they were made on insulators. They're corrected there by half of their mean miss on the clean face, for that precursor or else for others. Every site is taken to cover 0.2 nm², to match the calculated one, to ignore its neighbours and to trap each molecule that strikes it while it's empty. Desorption follows from that by detailed balance. “At once” marks a constant over kT/h, about 10¹³ s⁻¹, where this theory fails and no spread is given. A reaction's rate is how fast an unreacted site is converted for good, if that were its only reaction. A product can fall back until its by-product leaves, or until a further step uses it up, which is assumed to take a second. Only the time that a site spends unreacted is counted, so a rate can exceed that step's. A reaction with no barrier, whose product lies below the bound molecule, is taken straight from the gas, with no wait as that molecule, so its rate is an upper limit. A layer's group that leaves as a molecule counts as lost only once it's in the gas. An H atom that splits off an arriving molecule on a metal is assumed not to return. The rate includes the wait for a molecule, so it can't exceed the collisions, and methods that all reach that limit may still differ on the barrier. Tunnelling, other conformers and a weakly bound molecule's free gliding are left out, so the spread isn't the whole error. These are single steps on an ideal face, and not rates of growth.", "celsius": [150, 250, 350], "pressures_Pa": {"precursor": 10, "inhibitor": 100, "co-reactant": 100}}, "surfaces": {"Cu(111)": {"is": "bare Cu(111)", "work_function_eV": {"r²SCAN+rVV10": 4.93}}, "ZrO₂": {"is": "hydroxylated monoclinic ZrO₂(-111), with 4.5 bridging OH per nm²", "note": "Every OH bridges two Zr, whereas half of those on the like face of HfO₂ are terminal, so the two differ in their sites as well as their cation.", "slab's_band_edges_from_the_vacuum_eV": {"r²SCAN+rVV10": {"highest_filled": -6.52, "lowest_empty": -2.09}, "HSE06-D3(BJ)": {"highest_filled": -7.22, "lowest_empty": -1.67}}}}, "precursor_on_the_clean_surfaces": {"Cu(111)": {"cell": "0.88 nm², 64 atoms before the gas, 4×4 k-points and 510 eV", "doubts": ["Some of these results are doubtful; see the notes after them."], "whole_molecule": {"held_by": "2 bonds between its N and the face's Cu and 4 bonds between its Zr and the face's Cu", "shortest_distances_Å": {"its N to the face's Cu": 2.04, "its Zr to the face's Cu": 2.91}, "its_most_stretched_bond": "Zr–N, by 12%", "bader_charge_of_the_bound_molecule_e": 0.05, "binding_energy_eV": {"r²SCAN+rVV10": -2.07, "rev-vdW-DF2": -1.43, "optB88-vdW": -1.67, "spread": "0.64 eV (31%)"}, "vibrations": "calculated", "desorption": {"log10_prefactor_per_second_at_250_C": 22.5, "log10_rate_constant_per_second": {"r²SCAN+rVV10": [-1.3, 3.3, 6.3], "rev-vdW-DF2": [6.3, 9.4, 11.5], "optB88-vdW": [3.4, 7.1, 9.6], "spread": [7.6, 6.1, 5.2]}}}, "fastest_reaction_by_r²SCAN+rVV10_at_250_C": {"equation": "Zr(NMe₂)₄ → C₈H₂₃N₄Zr* + H*, by C–H scission", "doubts": ["Some of these results are doubtful; see the notes after them."], "sort": "scission of one of its C–H bonds", "lengths_at_its_top_Å": {"C–H, parting": 1.68}, "bader_charge_of_the_gas's_atoms_at_its_end_e": 0.09, "reaction_energy_eV": {"r²SCAN+rVV10": -1.49, "rev-vdW-DF2": -0.93, "optB88-vdW": -1.11, "spread": "0.56 eV (38%)"}, "vibrations": "calculated and estimated", "log10_prefactor_per_second_at_250_C": 14.3, "notes_on_the_results": {"doubts": ["By r²SCAN+rVV10 at 250 °C its H could return within a second, so its rate holds only if that H is carried off.", "On its path the molecule comes near its periodic image, so the values include that contact.", "Its reaction energy is that of a lower form of the product, to which no way was calculated."]}}, "other_reactions": [{"equation": "Zr(NMe₂)₄ → Zr(NMe₂)₃* + NMe₂*", "doubts": ["Some of these results are doubtful; see the notes after them."], "r²SCAN+rVV10": {"reaction_energy_eV": -1.8}, "notes_on_the_results": {"doubts": ["At 250 °C its product mostly falls back.", "On its path the molecule comes near its periodic image, so the values include that contact.", "Its reaction energy is that of a lower form of the product, to which no way was calculated."]}}], "notes_on_the_results": {"doubts": ["The bound molecule comes within 2.7 Å of its periodic image, so its energy includes that contact."]}}, "ZrO₂": {"cell": "1.33 nm², 126 atoms before the gas, 1×1 k-points and 540 eV", "doubts": ["Some of these results are doubtful; see the notes after them."], "whole_molecule": {"held_by": "2 bonds between its Zr and the face's O, 2 bonds between its N and the face's Zr and 1 hydrogen bond between its N and the face's H", "shortest_distances_Å": {"its Zr to the face's O": 2.18, "its N to the face's Zr": 2.41, "its N to the face's H": 1.94}, "its_most_stretched_bond": "Zr–N, by 14%", "bader_charge_of_the_bound_molecule_e": 0.07, "binding_energy_eV": {"r²SCAN+rVV10": -3.07, "rev-vdW-DF2": -2.44, "optB88-vdW": -2.83, "HSE06-D3(BJ)": -3.25, "ωB97M-V": -3.32, "spread": "0.88 eV (29%)"}, "vibrations": "calculated", "desorption": {"log10_prefactor_per_second_at_250_C": 25.5, "log10_rate_constant_per_second": {"r²SCAN+rVV10": [-9.2, -2.6, 1.9], "rev-vdW-DF2": [-1.7, 3.5, 7.0], "optB88-vdW": [-6.4, -0.2, 3.9], "HSE06-D3(BJ)": [-11.4, -4.3, 0.5], "ωB97M-V": [-12.2, -5.0, -0.1], "spread": [10.5, 8.5, 7.1]}}}, "fastest_reaction_by_r²SCAN+rVV10_at_250_C": {"equation": "O–H* + Zr(NMe₂)₄ → O–Zr(NMe₂)₃* + HNMe₂", "doubts": ["Its top is the highest structure on the lowest way through all that DFT's search calculated, and may be no true saddle.", "Some of these results are doubtful; see the notes after them."], "sort": "exchange of its NMe₂ with the face's O–H", "lengths_at_its_top_Å": {"O–H, parting": 1.18, "H–N, forming": 1.37, "Zr–O, forming": 2.15}, "reaction_energy_with_the_by_product_in_the_gas_eV": {"r²SCAN+rVV10": -3.21, "rev-vdW-DF2": -2.76, "optB88-vdW": -3.01, "HSE06-D3(BJ)": -3.55, "ωB97M-V": -3.41, "spread": "0.79 eV (25%)"}, "vibrations": "calculated", "log10_prefactor_per_second_at_250_C": 13.0, "notes_on_the_results": {"doubts": ["An approximate top stands in for its transition state, so its rate is rough."]}}, "other_reactions": [{"equation": "Zr(NMe₂)₄ → Zr(NMe₂)₃* + NMe₂*, with further changes of bonds", "doubts": ["Some of these results are doubtful; see the notes after them."], "notes_on_the_results": {"doubts": ["Another proposed path, which might be lower, came to nothing in DFT.", "Bonds other than its own changed too, and the energies include that.", "A path with a saddle 0.12 eV lower was passed over, for its poorer product or its other stages."]}}], "notes_on_the_results": {"doubts": ["The face has rearranged under the bound molecule, in that 1 of its Zr–O bonds parted. The binding includes that, and no barrier to it was searched for."]}}}, "inhibitor_on_the_clean_surfaces": {"Cu(111)": {"cell": "0.88 nm², 64 atoms before the gas, 4×4 k-points and 510 eV", "whole_molecule": {"held_by": "1 bond between its N and the face's Cu", "shortest_distances_Å": {"its N to the face's Cu": 2.21}, "bader_charge_of_the_bound_molecule_e": 0.06, "binding_energy_eV": {"r²SCAN+rVV10": -1.18, "rev-vdW-DF2": -0.86, "optB88-vdW": -0.96, "spread": "0.32 eV (27%)"}, "vibrations": "calculated", "desorption": {"log10_prefactor_per_second_at_250_C": 17.2, "log10_rate_constant_per_second": {"r²SCAN+rVV10": [4.3, 6.8, 8.4], "rev-vdW-DF2": [8.1, 9.8, 11.0], "optB88-vdW": [6.9, 8.9, 10.2], "spread": [3.8, 3.0, 2.6]}}}, "fastest_reaction_by_r²SCAN+rVV10_at_250_C": {"equation": "aniline → NHPh* + H*, by N–H scission", "doubts": ["Some of these results are doubtful; see the notes after them."], "sort": "scission of its N–H bond", "lengths_at_its_top_Å": {"N–H, parting": 1.62}, "bader_charge_of_the_gas's_atoms_at_its_end_e": -0.78, "vibrations": "calculated", "log10_prefactor_per_second_at_250_C": 12.5, "notes_on_the_results": {"doubts": ["By r²SCAN+rVV10 at 250 °C its H could return within a second, so its rate holds only if that H is carried off.", "Its reaction energy is that of a lower form of the product, to which no way was calculated."]}}, "other_reactions": [{"equation": "aniline → C₆H₆N* + H*, by C–H scission"}]}, "ZrO₂": {"cell": "1.33 nm², 126 atoms before the gas, 1×1 k-points and 540 eV", "doubts": ["Some of these results are doubtful; see the notes after them."], "whole_molecule": {"held_by": "1 bond between its N and the face's Zr and 1 hydrogen bond between its H and the face's O", "shortest_distances_Å": {"its N to the face's Zr": 2.45, "its H to the face's O": 1.93}, "bader_charge_of_the_bound_molecule_e": 0.06, "binding_energy_eV": {"r²SCAN+rVV10": -1.61, "rev-vdW-DF2": -1.47, "optB88-vdW": -1.65, "HSE06-D3(BJ)": -1.82, "ωB97M-V": -1.69, "spread": "0.35 eV (22%)"}, "vibrations": "calculated", "desorption": {"log10_prefactor_per_second_at_250_C": 17.7, "log10_rate_constant_per_second": {"r²SCAN+rVV10": [-0.1, 3.3, 5.6], "rev-vdW-DF2": [1.6, 4.7, 6.8], "optB88-vdW": [-0.5, 3.0, 5.3], "HSE06-D3(BJ)": [-2.6, 1.3, 3.9], "ωB97M-V": [-1.1, 2.6, 5.0], "spread": [4.2, 3.4, 2.9]}}}, "fastest_reaction_by_r²SCAN+rVV10_at_250_C": {"equation": "OH* + aniline → NHPh* + H₂O", "sort": "condensation of its N–H with the face's O–H group", "lengths_at_its_top_Å": {"N–H, parting": 1.36, "H–O, forming": 1.17, "Zr–N, forming": 2.34}, "reaction_energy_with_the_by_product_in_the_gas_eV": {"r²SCAN+rVV10": 0.06, "rev-vdW-DF2": 0.13, "optB88-vdW": 0.01, "HSE06-D3(BJ)": -0.18, "ωB97M-V": -0.02, "spread": "0.31 eV"}, "vibrations": "calculated", "log10_prefactor_per_second_at_250_C": 12.4}, "other_reactions": [{"equation": "aniline → NHPh* + H*, by N–H scission", "notes_on_the_results": {"doubts": ["At 250 °C its product mostly falls back."]}}], "notes_on_the_results": {"doubts": ["The face has rearranged under the bound molecule, in that 1 of its Zr–O bonds parted. The binding includes that, and no barrier to it was searched for."]}}}, "inhibitor_layers": {"Cu(111)": {"form": "a layer of C₆H₆N from aniline, held by N–Cu bonds (aniline → C₆H₆N* + ½ H₂)", "height_Å": 6.4, "bonds_to_the_face": {"N–Cu": {"for_each_molecule": 2.0, "mean_Å": 2.04}}, "share_of_the_face_hidden_from_above": 1.0, "widest_opening_from_above_Å": 0.1, "widest_opening_with_one_missing_Å": 1.8, "energy_of_adding_the_first_eV": {"r²SCAN+rVV10": -0.46, "rev-vdW-DF2": -0.1, "optB88-vdW": -0.18, "spread": "0.36 eV (78%)"}, "loss_by_H₂O": {"equation": "C₆H₆N* + H₂O → aniline + OH*", "doubts": ["Some of these results are doubtful; see the notes after them."], "reaction_energy_with_the_by_product_in_the_gas_eV": {"r²SCAN+rVV10": 0.24, "rev-vdW-DF2": 0.18, "optB88-vdW": 0.34, "spread": "0.16 eV (67%)"}, "the_same_with_the_product_settled_to_a_lower_form_which_the_rates_do_not_use_eV": {"r²SCAN+rVV10": 0.1, "rev-vdW-DF2": 0.03, "optB88-vdW": 0.17, "spread": "0.14 eV (140%)"}, "vibrations": "calculated", "log10_rate_per_molecule_per_second": {"r²SCAN+rVV10": [0.7, 0.9, 1.0], "rev-vdW-DF2": [-0.9, -0.4, 0.0], "optB88-vdW": [-0.5, 0.0, 0.3], "spread": [1.6, 1.3, 1.0]}, "notes_on_the_results": {"doubts": ["The layer is crowded, in that its weakest molecule gains 0.6 eV less than a lone one in r²SCAN+rVV10. Any one molecule's loss can relieve that, so a fast loss may only thin the layer."]}}, "notes_on_the_results": {"doubts": ["At 200 °C, with the inhibitor at 100 Pa and what it gives off at 0.1 Pa, this layer's free energy is about 1.2 eV a cell above that of the clean face, by r²SCAN+rVV10 and a lone molecule's thermal terms. So it would fill only with more of the inhibitor, or less of that gas."]}}, "ZrO₂": {"form": "a layer of C₆H₆N from aniline, held by N–Zr bonds, in place of some of the face's OH (aniline + OH* → C₆H₆N* + H₂O)", "molecules_in_the_cell": 3, "molecules_per_nm2": 2.3, "height_Å": 3.4, "bonds_to_the_face": {"N–Zr": {"for_each_molecule": 1.0, "mean_Å": 2.18}, "C–Zr": {"for_each_molecule": 0.3, "mean_Å": 2.8}}, "share_of_the_face_hidden_from_above": 0.75, "widest_opening_from_above_Å": 3.0, "widest_opening_with_one_missing_Å": 6.3, "face's_protons_left_in_the_cell": {"O–H": 3}, "energy_of_adding_the_first_eV": {"r²SCAN+rVV10": 0.06, "rev-vdW-DF2": 0.13, "optB88-vdW": 0.01, "HSE06-D3(BJ)": -0.19, "ωB97M-V": -0.02, "spread": "0.32 eV"}, "loss_by_heat": {"equation": "C₆H₆N* + H* → aniline", "note": "In r²SCAN+rVV10 its top is crossed far faster than this, and the rate is set by the escape of what leaves.", "reaction_energy_with_the_by_product_adsorbed_eV": {"r²SCAN+rVV10": -0.1, "rev-vdW-DF2": -0.18, "optB88-vdW": -0.2, "HSE06-D3(BJ)": -0.12, "ωB97M-V": -0.1, "spread": "0.10 eV (100%)"}, "reaction_energy_with_the_by_product_in_the_gas_eV": {"r²SCAN+rVV10": 1.62, "rev-vdW-DF2": 1.35, "optB88-vdW": 1.58, "HSE06-D3(BJ)": 1.8, "ωB97M-V": 1.77, "spread": "0.45 eV (28%)"}, "vibrations": "calculated", "log10_rate_per_molecule_per_second": {"r²SCAN+rVV10": [-1.3, 2.4, 4.8], "rev-vdW-DF2": [1.2, 4.4, 6.6], "optB88-vdW": [-1.7, 2.1, 4.6], "HSE06-D3(BJ)": [-3.5, 0.6, 3.3], "ωB97M-V": [-3.0, 1.0]}}, "loss_by_H₂O": {"equation": "C₆H₆N* + H₂O → aniline + OH*", "doubts": ["Some of these results are doubtful; see the notes after them."], "reaction_energy_with_the_by_product_in_the_gas_eV": {"r²SCAN+rVV10": 0.1, "rev-vdW-DF2": 0.03, "optB88-vdW": 0.19, "HSE06-D3(BJ)": 0.35, "ωB97M-V": 0.19, "spread": "0.32 eV (320%)"}, "vibrations": "calculated", "log10_rate_per_molecule_per_second": {"r²SCAN+rVV10": [0.9, 4.2, 5.5], "rev-vdW-DF2": [3.2, 5.4, 5.3], "optB88-vdW": [0.3, 3.8, 5.1], "HSE06-D3(BJ)": [-2.0, 1.9, 4.0], "ωB97M-V": [-0.5, 3.2, 5.1], "spread": [5.2, 3.5, 1.5]}, "notes_on_the_results": {"doubts": ["Its path passes through a minimum at -1.50 eV in r²SCAN+rVV10, and its rate includes the wait there, with another state's vibrations standing in for that minimum's."]}}}}, "precursor_on_a_layer_with_one_molecule_missing": {"Cu(111)": {"note": "These take the layer as given, though r²SCAN+rVV10 doesn't show it to stay at 350 °C.", "cell": "1.48 nm², with 199 atoms in the slab and its layer, 2×2 k-points and a cutoff of 510 eV", "whole_molecule": {"held_by": "no bond or hydrogen bond, going by distances", "shortest_distances_Å": {"its Zr to an inhibitor's H": 3.29}, "height_of_its_Zr_above_the_undisturbed_layer's_highest_heavy_atom_Å": 4.0, "bader_charge_of_the_bound_molecule_e": 0.01, "binding_energy_eV": {"r²SCAN+rVV10": -0.6, "rev-vdW-DF2": -0.53, "optB88-vdW": -0.82, "spread": "0.29 eV (48%)"}, "vibrations": "estimated", "desorption": {"log10_rate_constant_per_second": {"r²SCAN+rVV10": ["at once", "at once", "at once"], "rev-vdW-DF2": ["at once", "at once", "at once"], "optB88-vdW": [10.6, 12.2, "at once"]}}}, "fastest_reaction_by_r²SCAN+rVV10_at_250_C": {"equation": "Zr(NMe₂)₄ → C₈H₂₃N₄Zr* + H*, by C–H scission", "doubts": ["Some of these results are doubtful; see the notes after them."], "sort": "scission of one of its C–H bonds", "lengths_at_its_top_Å": {"C–H, parting": 1.71}, "reaction_energy_eV": {"r²SCAN+rVV10": -0.02, "rev-vdW-DF2": 0.31, "optB88-vdW": -0.09, "spread": "0.40 eV"}, "vibrations": "estimated", "log10_prefactor_per_second_at_250_C": 8.5, "notes_on_the_results": {"doubts": ["By r²SCAN+rVV10 at 250 °C its H could return within a second, so its rate holds only if that H is carried off."]}}}, "ZrO₂": {"note": "These take the layer as given, though r²SCAN+rVV10 doesn't show it to stay at 250 or 350 °C.", "cell": "1.33 nm², with 148 atoms in the slab and its layer, 1×1 k-points and a cutoff of 540 eV", "whole_molecule": {"held_by": "bonding of its N to the face's Zr, bonding of its Zr to the face's O and bonding of its Zr to an inhibitor's N", "shortest_distances_Å": {"its Zr to the face's O": 2.41, "its N to the face's Zr": 2.36}, "height_of_its_Zr_above_the_undisturbed_layer's_highest_heavy_atom_Å": -1.1, "bader_charge_of_the_bound_molecule_e": 0.1, "binding_energy_eV": {"r²SCAN+rVV10": -2.15, "rev-vdW-DF2": -1.59, "optB88-vdW": -2.07, "HSE06-D3(BJ)": -2.31, "ωB97M-V": -2.46, "spread": "0.87 eV (40%)"}, "vibrations": "estimated", "desorption": {"log10_prefactor_per_second_at_250_C": 26.0, "log10_rate_constant_per_second": {"r²SCAN+rVV10": [2.2, 6.7, 9.8], "rev-vdW-DF2": [8.8, 12.1, "at once"], "optB88-vdW": [3.1, 7.5, 10.4], "HSE06-D3(BJ)": [0.2, 5.1, 8.5], "ωB97M-V": [-1.6, 3.7, 7.3], "spread": [10.4, 8.4, null]}}}, "fastest_reaction_by_r²SCAN+rVV10_at_250_C": {"equation": "O–H* + Zr(NMe₂)₄ → O–Zr(NMe₂)₃* + HNMe₂", "doubts": ["Some of these results are doubtful; see the notes after them."], "sort": "exchange of its NMe₂ with the face's O–H", "lengths_at_its_top_Å": {"O–H, parting": 1.22, "H–N, forming": 1.27, "Zr–O, forming": 2.29}, "reaction_energy_with_the_by_product_in_the_gas_eV": {"r²SCAN+rVV10": -2.34, "rev-vdW-DF2": -1.96, "optB88-vdW": -2.31, "HSE06-D3(BJ)": -2.57, "ωB97M-V": -2.57, "spread": "0.61 eV (26%)"}, "vibrations": "estimated", "notes_on_the_results": {"doubts": ["Other bonds changed too, or an inhibitor was pushed up, and the energies include that."]}}, "other_reactions": [{"equation": "Zr(NMe₂)₄ → Zr(NMe₂)₃* + NMe₂*, where the product has changes beyond this equation (1 N–H bond formed with the surface's H)", "doubts": ["Some of these results are doubtful; see the notes after them."], "notes_on_the_results": {"doubts": ["Other bonds changed too, or an inhibitor was pushed up, and the energies include that."]}}, {"equation": "[C₆H₅N]H* + Zr(NMe₂)₄ → [C₆H₅N]Zr(NMe₂)₃* + HNMe₂, where the inhibitor's group is in square brackets", "r²SCAN+rVV10": {"reaction_energy_with_the_by_product_in_the_gas_eV": -2.51}}, {"equation": "Zr(NMe₂)₄ → its products* (Zr–N parted)", "doubts": ["Some of these results are doubtful; see the notes after them."], "notes_on_the_results": {"doubts": ["No barrier was found.", "At 250 °C its product mostly falls back.", "That nothing hinders its way from the gas is the learned potential's finding alone.", "Other bonds changed too, or an inhibitor was pushed up, and the energies include that."]}}]}}, "run_times": {"about": "Measured hours of all the calculations that this pair draws on, most of which other records share. A card is a GPU.", "programs": ["dft", "dft", "PET-MAD-S 1.6.0", "dft-python", "simple-dftd3 1.7"], "r²SCAN+rVV10": {"core_hours": 1554.33}, "rev-vdW-DF2": {"core_hours": 218.91}, "optB88-vdW": {"core_hours": 239.0}, "HSE06-D3(BJ)": {"core_hours": 160.21, "card_hours": 0.15}, "ωB97M-V": {"core_hours": 350.22, "card_hours": 0.33}, "searches, and other runs": {"core_hours": 1273.02, "card_hours": 0.36}}}